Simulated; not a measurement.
{"material": "amorphous Zr₅₀Ti₃₃W₁₇ oxide", "nominal_atomic_percent": {"O": 68.45, "Ti": 10.41, "W": 5.36, "Zr": 15.77}, "how_its_cells_were_made": "The learned potential PET-MAD-S 1.6 cooled 6 melts of about 102 atoms (starting temperature 3300 to 4100 K) at 73 to 91 K/ps, with its pressure corrected to DFT's, to 45% of their starting temperature, and then to 300 K in a few ps. VASP, in r²SCAN+rVV10 without spin, then relaxed each glass's atoms and volume at 0 K. Springs kept the hot anions from pairing. So fast a quench leaves more disorder than a real glass has, and the composition may really crystallise or unmix.", "cell": "Number 4 of 6. One cell's values scatter about the glass's.", "atoms_in_the_cell": {"O": 70, "Ti": 10, "W": 6, "Zr": 16}, "structure": {"method": "A learned potential's quench, last relaxed in r²SCAN+rVV10 by our DFT code.", "cubic_cell_side_angstrom": 10.806, "positions_angstrom": {"O": [[5.1, 5.86, 8.1], [2.75, 4.64, 3.67], [10.62, 10.71, 5.16], [2.98, 7.08, 2.81], [3.09, 9.39, 4.66], [6.97, 8.09, 7.57], [6.85, 1.55, 4.5], [4.78, 4.78, 5.14], [6.48, 3.36, 6.84], [0.41, 10.71, 7.88], [7.95, 5.76, 7.3], [4.48, 4.95, 1.37], [6.3, 10.29, 9.01], [0.46, 9.31, 3.05], [8.23, 7.49, 4.44], [9.96, 4.88, 2.3], [2.6, 9.37, 1.35], [5.22, 7.7, 3.95], [9.77, 2.29, 5.91], [9.72, 5.04, 5.29], [6.65, 5.93, 2.96], [9.61, 4.49, 10.41], [2.84, 0.94, 9.8], [0.35, 2.55, 10.55], [5.44, 7.82, 9.56], [5.28, 8.11, 1.46], [1.84, 5.66, 5.99], [6.28, 1.47, 1.72], [5.51, 10.22, 6.26], [10.36, 7.9, 6.45], [3.98, 7.85, 6.54], [3.12, 6.61, 10.35], [3.63, 3.92, 7.44], [8.91, 9.69, 8.57], [1.71, 7.54, 8.04], [10.12, 7.3, 9.57], [10.45, 4.89, 7.62], [0.94, 9.49, 10.08], [4.42, 2.04, 4.78], [9.21, 1.68, 2.97], [3.72, 9.59, 8.32], [0.08, 6.89, 4.18], [7.74, 0.92, 7.03], [8.58, 7.19, 1.96], [8.51, 9.95, 3.36], [9.88, 10.1, 0.92], [1.04, 2.44, 2.82], [2.67, 0.27, 6.51], [6.25, 2.25, 10.2], [1.98, 2.76, 5.37], [7.58, 4.05, 4.68], [0.82, 2.39, 8.11], [4.83, 1.74, 8.1], [1.24, 0.51, 1.0], [1.61, 4.65, 9.42], [5.81, 10.06, 3.26], [5.18, 3.24, 2.91], [0.46, 7.43, 1.23], [3.49, 2.38, 1.21], [4.39, 3.78, 10.13], [6.81, 4.46, 9.13], [7.65, 6.69, 10.1], [7.03, 4.08, 0.95], [3.62, 0.51, 2.81], [8.99, 2.95, 8.55], [8.34, 9.68, 5.85], [7.34, 9.47, 0.97], [8.79, 1.97, 0.45], [4.67, 10.52, 0.15], [1.6, 4.78, 1.22]], "Ti": [[0.12, 6.17, 6.09], [5.94, 3.26, 5.11], [5.85, 9.05, 0.02], [4.56, 0.31, 9.06], [5.19, 3.56, 8.38], [2.98, 4.26, 5.82], [7.88, 3.18, 10.03], [3.09, 0.57, 0.93], [5.47, 1.04, 3.4], [3.02, 4.98, 0.07]], "W": [[7.53, 10.01, 7.54], [6.81, 6.51, 8.5], [0.68, 9.31, 1.28], [0.11, 3.82, 9.06], [3.85, 9.65, 6.3], [5.47, 3.24, 0.97]], "Zr": [[8.71, 0.81, 4.99], [8.59, 3.88, 6.63], [2.92, 2.61, 3.31], [3.94, 9.0, 2.91], [0.12, 8.63, 8.4], [3.64, 7.42, 8.53], [9.46, 6.44, 0.35], [0.89, 0.75, 9.66], [8.24, 0.4, 1.64], [10.34, 2.93, 1.7], [1.34, 6.01, 2.77], [7.01, 8.25, 2.89], [0.86, 1.2, 6.3], [9.87, 8.76, 4.58], [8.54, 5.66, 3.63], [4.69, 5.82, 3.32]]}}, "density": {"method": "The volume that VASP's r²SCAN+rVV10 gave after the learned potential's quench.", "known_error": "It was 4% from the measured density (root mean square) in 45 oxide glasses and dense films.", "g_per_cm3": 5.48}, "thermal_conductivity": {"method": "Calculated by the harmonic theory of Allen and Feldman, in r²SCAN+rVV10 without spin, by our plane-wave PAW DFT code. That relaxed the cell's atoms again at its volume, to 0.003 eV/Å, and found its force constants by perturbation theory, at 500 eV and Γ. They were interpolated to 4×4×4 wavevectors, with the long-ranged forces of the Born charges. A mode's diffusivity sums its couplings to the others by the heat flux, and we gave that sum's delta function a Gaussian's standard deviation of 1.1 meV, which is four spacings of the lower half of the modes. The modes have Bose–Einstein statistics, and the structure is frozen at every temperature. Anharmonicity, the long free paths of sound waves, any electrons' heat and a film's interfaces are left out.", "known_error": "It usually reads low, and it failed its check on films. For about 55 bulk oxide glasses at room temperature, it gave a median 0.8 of the measured value, and 0.65 to 1.1 for eight in ten. About a quarter of those were measured as diffusivities, which we multiplied by our own heat capacities. For 19 oxide and nitride films the median was 0.8 too, but that range was 0.5 to 1.6, and it predicted the changes between one laboratory's films no better than assuming none. In–Zn and In–Ga–Zn oxides read 0.45 to 0.75, and no oxide of Hf or Zr could be checked. Other temperatures are nearly unchecked, and the cold values can be much lower still, as Si₃N₄'s was at 100 K.", "at_300_k_w_per_m_k": 0.981, "along_x_y_and_z_at_300_k_w_per_m_k": [1.01, 0.971, 0.963], "by_temperature_w_per_m_k": {"100 K": 0.465, "150 K": 0.664, "200 K": 0.806, "250 K": 0.908, "300 K": 0.981, "400 K": 1.07, "500 K": 1.13, "600 K": 1.16}}, "dielectric_response": {"method": "Perturbation theory in r²SCAN+rVV10 by our DFT code, on a shifted 2×2×2 mesh, with the ions' part from the harmonic modes at Γ. One soft mode can dominate that part in a cell.", "known_error": "These weren't themselves checked against measurements. In 356 oxide cells both constants were a median 2% above those of a method in VASP, whose static constant erred by about 25% against measured oxides. That one was 1.6 to 1.8 times too high for five of nine films with much La or Zr, and only 0.4 to 0.6 of the four highest measured constants, those of Nb₂O₅, SrTa₂O₆, LaLuO₃ and a bismuth borate.", "electronic_dielectric_constant": 4.97, "static_dielectric_constant": 26.8, "mean_born_charges_e": {"O": -2.56, "Ti": 5.13, "W": 6.54, "Zr": 5.54}}, "run_times": ["r²SCAN+rVV10 relaxation, perturbation theory with a field and Allen–Feldman sums in our DFT code (102 atoms): 650 s on 16 vCPUs (AMD EPYC)."]}